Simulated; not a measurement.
{"material": "amorphous Nd₂O₃ on Si", "family": "amorphous insulators on silicon, germanium and other cubic channels", "design": {"channel": "Si", "host": "Nd", "guest": null, "share": 0.5, "nitrogen": 0}, "what": "one periodic stack of amorphous Nd₂O₃ and Si(001), with two interfaces", "formula": "Nd42O79Si88", "method": "A stack is periodic, with two abrupt interfaces on Si(001), and has no native oxide, interlayer, hydrogen or fixed charge. The insulator has just enough extra anions to take the electrons of the faces' cut bonds. The insulator was melted and quenched between the faces by the learned potential PET-MAD, with every mass set to 25 u, under restraints that keep the channel whole, its back bonds free of anions, the anions apart and the film unpolarised. Then r²SCAN relaxed it for up to about eight steps at one k-point, with the channel's inner planes held, and lined up the two sides by the potentials at their atoms. The insulator's edges are medians over 6 cells of the glass alone, which PET-MAD quenched and r²SCAN relaxed. They are from PBE0 with 1/ε∞ of exact exchange, in one snapshot of PET-MAD's zero-point and 300 K vibrations. The channel's edges are HSE06's at r²SCAN's lattice, with the valence edge raised as spin–orbit coupling raises r²SCAN's. The code is our DFT code, but for the channel's lattice and spin–orbit shift and the glass's ε∞, which are VASP's.", "check_against_measurements": {"summary": "This method failed its check, against internal photoemission from one group on 12 channels and photoemission from seven groups on silicon. Between channels, a change in the insulator's conduction edge over the channel's valence edge was 0.68 eV off (root mean square), where 0.5 was allowed and predicting no change gives 0.70. A change of insulator was 0.69 eV off for electrons, against 0.64, and 0.87 for holes, against 0.92. Without silica, both were about twice as far off as predicting no change. Against internal photoemission, the conduction edges of insulators other than silica lay 0.5 eV too low on silicon, on average, and 0.5 eV too high on germanium. Barriers for holes were 0.7 eV too high on average, and Al₂O₃'s and HfO₂'s on silicon 0.9 to 2.3 eV too high. Nine of the alloy channels weren't compared, SiGe among them. The channel's gap, which the barrier for electrons subtracts, is unchecked, as are the density, the permittivity and the bonds.", "properties": {}}, "known_limit": "Where our DFT code holds a lanthanide's 4f shell in the core, it uses pslibrary's PAW files with an added f projector. That projector was set by agreement with VASP, so a repeat in VASP isn't wholly independent.", "caveats": ["The potential feels no long-range field, and it sets where the ions near the interface end up, and so the interface's dipole. Melting eight pairs again in r²SCAN moved their mean barriers by up to 0.7 eV, and the standard errors leave that out.", "A stack has a gap if r²SCAN gives it over 0.3 eV at its one k-point. The others are averaged in, and the mean is unsound if they are the majority.", "The learned potential treated Nd as La. DFT has Nd with its 4f shell in the core, so the edges leave out any 4f levels.", "By our own rule, a cell is partly crystallised if its cations' strongest Bragg peak is over half a perfect crystal's. Glassy ones have 0.15 to 0.4 of it, and some lie between.", "The hybrid's gaps of these glasses can miss those of real films by about 2 eV either way. Silica's is 9.9 eV against a measured 8.9 (Afanas'ev and Stesmans, 2000)."], "this_stack": {"electron_barrier_ev": 1.575, "hole_barrier_ev": 2.26, "r2scan_gap_at_one_k_point_ev": 1.145}, "mean_of_all_stacks": {"electron_barrier_ev": 1.434, "hole_barrier_ev": 2.401, "percent_with_a_gap": 100.0}, "partly_crystallised": false, "strongest_bragg_peak_of_the_cations": 0.271, "mean_atom_of_the_channel_faces": {"bonds_to_insulator_anions": 2.0, "bonds_to_insulator_cations": 0.0, "bonds_along_the_face": 0.0, "share_with_under_four_bonds": 0.0}, "largest_force_left_ev_angstrom": 0.043, "quench_ps": 13.8, "structure_from_learned_potential": {"lattice_angstrom": [[10.88, 0.0, 0.0], [0.0, 10.88, 0.0], [0.0, 0.0, 33.719]], "sites_fractional": [["Si", 0.9795, 0.974, 0.4074], ["Si", 0.2699, 0.2719, 0.4083], ["Si", 0.9824, 0.4849, 0.3942], ["Si", 0.2776, 0.7719, 0.4062], ["Si", 0.4834, 0.997, 0.399], ["Si", 0.7717, 0.268, 0.4001], ["Si", 0.4842, 0.4754, 0.4083], ["Si", 0.7606, 0.7795, 0.4018], ["Si", 0.1328, 0.3718, 0.3626], ["Si", 0.3667, 0.1342, 0.3633], ["Si", 0.1256, 0.8721, 0.3668], ["Si", 0.3813, 0.6238, 0.3667], ["Si", 0.6205, 0.3735, 0.3641], ["Si", 0.8815, 0.1201, 0.364], ["Si", 0.6234, 0.8831, 0.3606], ["Si", 0.8664, 0.6321, 0.3612], ["Si", 0.0033, 0.2481, 0.3229], ["Si", 0.2457, 0.0001, 0.3241], ["Si", 0.0024, 0.7517, 0.3232], ["Si", 0.2543, 0.504, 0.3237], ["Si", 0.4991, 0.2494, 0.3227], ["Si", 0.7527, 0.0041, 0.322], ["Si", 0.5009, 0.7477, 0.3231], ["Si", 0.7449, 0.4995, 0.3226], ["Si", 0.125, 0.125, 0.2823], ["Si", 0.375, 0.375, 0.2823], ["Si", 0.125, 0.625, 0.2823], ["Si", 0.375, 0.875, 0.2823], ["Si", 0.625, 0.125, 0.2823], ["Si", 0.875, 0.375, 0.2823], ["Si", 0.625, 0.625, 0.2823], ["Si", 0.875, 0.875, 0.2823], ["Si", 0.0, 0.0, 0.242], ["Si", 0.25, 0.25, 0.242], ["Si", 0.0, 0.5, 0.242], ["Si", 0.25, 0.75, 0.242], ["Si", 0.5, 0.0, 0.242], ["Si", 0.75, 0.25, 0.242], ["Si", 0.5, 0.5, 0.242], ["Si", 0.75, 0.75, 0.242], ["Si", 0.125, 0.375, 0.2017], ["Si", 0.375, 0.125, 0.2017], ["Si", 0.125, 0.875, 0.2017], ["Si", 0.375, 0.625, 0.2017], ["Si", 0.625, 0.375, 0.2017], ["Si", 0.875, 0.125, 0.2017], ["Si", 0.625, 0.875, 0.2017], ["Si", 0.875, 0.625, 0.2017], ["Si", 0.0, 0.25, 0.1613], ["Si", 0.25, 0.0, 0.1613], ["Si", 0.0, 0.75, 0.1613], ["Si", 0.25, 0.5, 0.1613], ["Si", 0.5, 0.25, 0.1613], ["Si", 0.75, 0.0, 0.1613], ["Si", 0.5, 0.75, 0.1613], ["Si", 0.75, 0.5, 0.1613], ["Si", 0.125, 0.125, 0.121], ["Si", 0.375, 0.375, 0.121], ["Si", 0.125, 0.625, 0.121], ["Si", 0.375, 0.875, 0.121], ["Si", 0.625, 0.125, 0.121], ["Si", 0.875, 0.375, 0.121], ["Si", 0.625, 0.625, 0.121], ["Si", 0.875, 0.875, 0.121], ["Si", 0.0023, 0.9974, 0.0793], ["Si", 0.2533, 0.2465, 0.0797], ["Si", 0.0013, 0.4992, 0.0813], ["Si", 0.2513, 0.7475, 0.081], ["Si", 0.5038, 0.996, 0.081], ["Si", 0.7542, 0.2454, 0.0818], ["Si", 0.5019, 0.4973, 0.08], ["Si", 0.7506, 0.7493, 0.0793], ["Si", 0.1256, 0.3739, 0.0411], ["Si", 0.3805, 0.1172, 0.04], ["Si", 0.1289, 0.8701, 0.0393], ["Si", 0.3738, 0.6209, 0.0402], ["Si", 0.6282, 0.3655, 0.0418], ["Si", 0.8768, 0.1239, 0.0395], ["Si", 0.6254, 0.8736, 0.038], ["Si", 0.8768, 0.621, 0.0396], ["Si", 0.9879, 0.2663, 0.0007], ["Si", 0.2776, 0.9717, 0.9998], ["Si", 0.0226, 0.7255, 0.9996], ["Si", 0.2312, 0.5133, 0.0002], ["Si", 0.5243, 0.2243, 0.0008], ["Si", 0.7343, 0.021, 0.9986], ["Si", 0.4785, 0.7608, 0.9998], ["Si", 0.7713, 0.4686, 0.0026], ["O", 0.5427, 0.039, 0.4409], ["O", 0.0042, 0.9265, 0.5671], ["O", 0.2875, 0.2049, 0.7101], ["Nd", 0.6632, 0.1224, 0.498], ["O", 0.9576, 0.6351, 0.6306], ["O", 0.4818, 0.1884, 0.7914], ["Nd", 0.6265, 0.3101, 0.5965], ["Nd", 0.0339, 0.9847, 0.9252], ["O", 0.4628, 0.2874, 0.9625], ["Nd", 0.138, 0.5762, 0.4918], ["Nd", 0.992, 0.2443, 0.4679], ["O", 0.9723, 0.7738, 0.9572], ["Nd", 0.3135, 0.1381, 0.8357], ["Nd", 0.5779, 0.9777, 0.7809], ["O", 0.2757, 0.4645, 0.957], ["O", 0.207, 0.4068, 0.7914], ["O", 0.6396, 0.8639, 0.8923], ["Nd", 0.1617, 0.6196, 0.9075], ["Nd", 0.5076, 0.2409, 0.7225], ["Nd", 0.8986, 0.7788, 0.7372], ["O", 0.5208, 0.203, 0.6505], ["O", 0.1757, 0.6325, 0.837], ["O", 0.1123, 0.6191, 0.5613], ["Nd", 0.6425, 0.3174, 0.821], ["O", 0.7127, 0.0863, 0.8306], ["Nd", 0.1309, 0.8376, 0.8225], ["O", 0.215, 0.2193, 0.4497], ["O", 0.4443, 0.4312, 0.5899], ["O", 0.8706, 0.8714, 0.4183], ["Nd", 0.2606, 0.2357, 0.9305], ["O", 0.8892, 0.1255, 0.5149], ["Nd", 0.9526, 0.1322, 0.8396], ["O", 0.0533, 0.2174, 0.9613], ["Nd", 0.9127, 0.4347, 0.6612], ["O", 0.2873, 0.4268, 0.5158], ["O", 0.9767, 0.3564, 0.5986], ["O", 0.6504, 0.3453, 0.89], ["O", 0.629, 0.1242, 0.9836], ["O", 0.6772, 0.0924, 0.7305], ["O", 0.6781, 0.3589, 0.7478], ["O", 0.7566, 0.7338, 0.5778], ["O", 0.8067, 0.607, 0.7083], ["O", 0.4356, 0.0765, 0.8937], ["O", 0.8799, 0.3696, 0.9865], ["O", 0.7052, 0.9149, 0.5074], ["Nd", 0.21, 0.3923, 0.7232], ["Nd", 0.2155, 0.009, 0.7338], ["Nd", 0.3541, 0.5081, 0.8296], ["O", 0.5233, 0.2574, 0.5288], ["O", 0.3785, 0.6208, 0.8913], ["O", 0.7018, 0.7973, 0.7749], ["Nd", 0.3066, 0.1764, 0.6382], ["O", 0.2905, 0.7, 0.6399], ["Nd", 0.1025, 0.7674, 0.6098], ["O", 0.5567, 0.5117, 0.8072], ["O", 0.4607, 0.9938, 0.5194], ["O", 0.7148, 0.5136, 0.9604], ["O", 0.3595, 0.3487, 0.877], ["O", 0.2555, 0.7242, 0.4511], ["O", 0.8, 0.6287, 0.8895], ["O", 0.8648, 0.1725, 0.8994], ["Nd", 0.954, 0.1418, 0.5776], ["Nd", 0.4169, 0.8469, 0.6718], ["O", 0.8769, 0.3794, 0.4085], ["O", 0.4326, 0.4478, 0.7158], ["Nd", 0.616, 0.5707, 0.7421], ["O", 0.5446, 0.6699, 0.6823], ["O", 0.1326, 0.0752, 0.7966], ["O", 0.5485, 0.5168, 0.4495], ["O", 0.2191, 0.1924, 0.5716], ["Nd", 0.4006, 0.8631, 0.8954], ["O", 0.2265, 0.0295, 0.9592], ["Nd", 0.6618, 0.086, 0.9], ["O", 0.0175, 0.0207, 0.451], ["Nd", 0.3377, 0.1724, 0.5139], ["O", 0.0182, 0.5289, 0.4381], ["O", 0.4941, 0.7077, 0.5274], ["O", 0.7553, 0.235, 0.4468], ["Nd", 0.4989, 0.4727, 0.9246], ["O", 0.0319, 0.4611, 0.8817], ["O", 0.9423, 0.6943, 0.8026], ["Nd", 0.9132, 0.8818, 0.5069], ["O", 0.7893, 0.968, 0.9572], ["O", 0.6947, 0.7282, 0.4415], ["O", 0.9975, 0.3871, 0.7275], ["O", 0.95, 0.9183, 0.8597], ["O", 0.4221, 0.9539, 0.7325], ["Nd", 0.787, 0.7786, 0.8412], ["O", 0.3497, 0.9198, 0.8298], ["Nd", 0.7819, 0.5397, 0.4645], ["Nd", 0.1781, 0.411, 0.577], ["O", 0.7148, 0.4687, 0.5236], ["O", 0.2478, 0.9862, 0.6601], ["O", 0.232, 0.3879, 0.6487], ["O", 0.5311, 0.6984, 0.9598], ["O", 0.5864, 0.8924, 0.6341], ["O", 0.8388, 0.2303, 0.6744], ["Nd", 0.8477, 0.2408, 0.7421], ["O", 0.8394, 0.8811, 0.6777], ["O", 0.7302, 0.477, 0.6235], ["O", 0.3756, 0.3749, 0.42], ["O", 0.022, 0.3896, 0.5138], ["O", 0.3825, 0.8853, 0.4129], ["Nd", 0.8758, 0.5507, 0.564], ["O", 0.3778, 0.8658, 0.9841], ["O", 0.7451, 0.125, 0.5911], ["O", 0.9153, 0.6613, 0.5021], ["O", 0.8675, 0.3215, 0.8135], ["O", 0.1806, 0.8308, 0.8971], ["O", 0.1274, 0.6202, 0.987], ["Nd", 0.5947, 0.8595, 0.5653], ["Nd", 0.4104, 0.5274, 0.649], ["Nd", 0.7427, 0.7421, 0.9421], ["O", 0.1026, 0.8398, 0.7496], ["Nd", 0.7206, 0.0509, 0.6606], ["O", 0.1408, 0.128, 0.8828], ["Nd", 0.4884, 0.4907, 0.5216], ["Nd", 0.0181, 0.4935, 0.8128], ["Nd", 0.7407, 0.7078, 0.647], ["Nd", 0.8514, 0.3938, 0.9094], ["Nd", 0.506, 0.8269, 0.4731]]}, "structure_after_r2scan": {"lattice_angstrom": [[10.88, 0.0, 0.0], [0.0, 10.88, 0.0], [0.0, 0.0, 33.719]], "sites_fractional": [["Si", 0.9782, 0.9767, 0.4075], ["Si", 0.2659, 0.2764, 0.4096], ["Si", 0.9805, 0.4919, 0.3964], ["Si", 0.2812, 0.772, 0.4087], ["Si", 0.4851, 0.9975, 0.4], ["Si", 0.7747, 0.2715, 0.4022], ["Si", 0.4851, 0.477, 0.4103], ["Si", 0.7574, 0.783, 0.401], ["Si", 0.1305, 0.3782, 0.3638], ["Si", 0.3644, 0.1347, 0.3649], ["Si", 0.1281, 0.8734, 0.3684], ["Si", 0.3822, 0.6249, 0.3679], ["Si", 0.6212, 0.3744, 0.3657], ["Si", 0.8813, 0.1242, 0.3645], ["Si", 0.6217, 0.8861, 0.3596], ["Si", 0.8639, 0.6327, 0.3611], ["Si", 0.0046, 0.2506, 0.3233], ["Si", 0.2462, 0.0004, 0.3244], ["Si", 0.0034, 0.7529, 0.3238], ["Si", 0.2555, 0.5055, 0.324], ["Si", 0.4988, 0.2493, 0.3237], ["Si", 0.7541, 0.006, 0.3218], ["Si", 0.5004, 0.7474, 0.3231], ["Si", 0.7443, 0.4986, 0.3227], ["Si", 0.125, 0.125, 0.2823], ["Si", 0.375, 0.375, 0.2823], ["Si", 0.125, 0.625, 0.2823], ["Si", 0.375, 0.875, 0.2823], ["Si", 0.625, 0.125, 0.2823], ["Si", 0.875, 0.375, 0.2823], ["Si", 0.625, 0.625, 0.2823], ["Si", 0.875, 0.875, 0.2823], ["Si", 0.0, 0.0, 0.242], ["Si", 0.25, 0.25, 0.242], ["Si", 0.0, 0.5, 0.242], ["Si", 0.25, 0.75, 0.242], ["Si", 0.5, 0.0, 0.242], ["Si", 0.75, 0.25, 0.242], ["Si", 0.5, 0.5, 0.242], ["Si", 0.75, 0.75, 0.242], ["Si", 0.125, 0.375, 0.2017], ["Si", 0.375, 0.125, 0.2017], ["Si", 0.125, 0.875, 0.2017], ["Si", 0.375, 0.625, 0.2017], ["Si", 0.625, 0.375, 0.2017], ["Si", 0.875, 0.125, 0.2017], ["Si", 0.625, 0.875, 0.2017], ["Si", 0.875, 0.625, 0.2017], ["Si", 0.0, 0.25, 0.1613], ["Si", 0.25, 0.0, 0.1613], ["Si", 0.0, 0.75, 0.1613], ["Si", 0.25, 0.5, 0.1613], ["Si", 0.5, 0.25, 0.1613], ["Si", 0.75, 0.0, 0.1613], ["Si", 0.5, 0.75, 0.1613], ["Si", 0.75, 0.5, 0.1613], ["Si", 0.125, 0.125, 0.121], ["Si", 0.375, 0.375, 0.121], ["Si", 0.125, 0.625, 0.121], ["Si", 0.375, 0.875, 0.121], ["Si", 0.625, 0.125, 0.121], ["Si", 0.875, 0.375, 0.121], ["Si", 0.625, 0.625, 0.121], ["Si", 0.875, 0.875, 0.121], ["Si", 0.0002, 0.9994, 0.0789], ["Si", 0.251, 0.2486, 0.079], ["Si", 0.0004, 0.5002, 0.0811], ["Si", 0.249, 0.7484, 0.0806], ["Si", 0.5019, 0.9979, 0.08], ["Si", 0.7518, 0.2475, 0.0815], ["Si", 0.5, 0.499, 0.0796], ["Si", 0.7491, 0.7508, 0.0787], ["Si", 0.1215, 0.3755, 0.0397], ["Si", 0.3773, 0.1197, 0.0385], ["Si", 0.1257, 0.8713, 0.0386], ["Si", 0.3693, 0.6208, 0.0392], ["Si", 0.6265, 0.3686, 0.0409], ["Si", 0.8736, 0.1267, 0.0389], ["Si", 0.6235, 0.8749, 0.0366], ["Si", 0.876, 0.6223, 0.0393], ["Si", 0.9826, 0.2682, 0.9988], ["Si", 0.2733, 0.9723, 0.9984], ["Si", 0.0176, 0.7287, 0.998], ["Si", 0.2243, 0.5161, 0.998], ["Si", 0.5211, 0.2295, 0.9992], ["Si", 0.7319, 0.0254, 0.9968], ["Si", 0.4733, 0.7609, 0.9987], ["Si", 0.7701, 0.4722, 0.0014], ["O", 0.5511, 0.0452, 0.44], ["O", 0.991, 0.9268, 0.569], ["O", 0.2602, 0.2088, 0.7124], ["Nd", 0.6579, 0.1331, 0.5003], ["O", 0.9336, 0.6374, 0.6335], ["O", 0.4529, 0.2036, 0.7912], ["Nd", 0.6105, 0.3137, 0.6019], ["Nd", 0.0263, 0.9939, 0.9241], ["O", 0.4607, 0.2949, 0.961], ["Nd", 0.1303, 0.5822, 0.4942], ["Nd", 0.9849, 0.2426, 0.471], ["O", 0.9624, 0.7776, 0.9561], ["Nd", 0.2971, 0.1433, 0.8365], ["Nd", 0.5419, 0.9907, 0.7833], ["O", 0.2677, 0.4636, 0.955], ["O", 0.1692, 0.4246, 0.79], ["O", 0.6188, 0.8823, 0.8951], ["Nd", 0.148, 0.6351, 0.9052], ["Nd", 0.4765, 0.2513, 0.7237], ["Nd", 0.855, 0.791, 0.7403], ["O", 0.4916, 0.2092, 0.6523], ["O", 0.155, 0.6468, 0.8358], ["O", 0.0922, 0.6176, 0.5632], ["Nd", 0.6203, 0.324, 0.8191], ["O", 0.6706, 0.0997, 0.8329], ["Nd", 0.091, 0.8481, 0.8209], ["O", 0.2086, 0.2283, 0.4514], ["O", 0.4567, 0.4577, 0.5935], ["O", 0.8697, 0.8729, 0.4168], ["Nd", 0.2588, 0.2347, 0.9303], ["O", 0.8797, 0.1313, 0.5179], ["Nd", 0.9454, 0.1552, 0.8414], ["O", 0.0506, 0.2109, 0.9611], ["Nd", 0.9048, 0.4256, 0.6537], ["O", 0.2895, 0.4418, 0.5185], ["O", 0.9647, 0.3295, 0.5965], ["O", 0.6268, 0.3692, 0.8864], ["O", 0.6254, 0.1283, 0.9819], ["O", 0.6454, 0.1076, 0.7306], ["O", 0.6441, 0.3718, 0.7459], ["O", 0.7411, 0.7496, 0.583], ["O", 0.7674, 0.6208, 0.7139], ["O", 0.41, 0.0908, 0.8974], ["O", 0.876, 0.3723, 0.9832], ["O", 0.7045, 0.9245, 0.5075], ["Nd", 0.1815, 0.393, 0.7232], ["Nd", 0.1932, 0.0117, 0.7336], ["Nd", 0.3243, 0.5075, 0.8301], ["O", 0.5338, 0.2822, 0.5326], ["O", 0.3577, 0.6272, 0.8901], ["O", 0.6789, 0.8258, 0.7805], ["Nd", 0.2831, 0.1816, 0.6404], ["O", 0.2607, 0.707, 0.642], ["Nd", 0.08, 0.7657, 0.611], ["O", 0.5169, 0.5125, 0.8047], ["O", 0.4704, 0.021, 0.519], ["O", 0.712, 0.5235, 0.96], ["O", 0.337, 0.3507, 0.8756], ["O", 0.2513, 0.7213, 0.4525], ["O", 0.772, 0.6495, 0.8877], ["O", 0.8407, 0.1993, 0.898], ["Nd", 0.9125, 0.1248, 0.583], ["Nd", 0.3894, 0.8484, 0.6718], ["O", 0.88, 0.3829, 0.4124], ["O", 0.3975, 0.4531, 0.7148], ["Nd", 0.5757, 0.5714, 0.7409], ["O", 0.5133, 0.6691, 0.6807], ["O", 0.1235, 0.0741, 0.7994], ["O", 0.5488, 0.5182, 0.4515], ["O", 0.2405, 0.2072, 0.5723], ["Nd", 0.387, 0.8776, 0.8928], ["O", 0.2181, 0.0274, 0.9579], ["Nd", 0.6436, 0.1002, 0.9], ["O", 0.0112, 0.0223, 0.452], ["Nd", 0.3462, 0.2064, 0.5156], ["O", 0.012, 0.5497, 0.4389], ["O", 0.4963, 0.7318, 0.5308], ["O", 0.7601, 0.2325, 0.4485], ["Nd", 0.4813, 0.4839, 0.9233], ["O", 0.0053, 0.4833, 0.8816], ["O", 0.9179, 0.7153, 0.8061], ["Nd", 0.9092, 0.8958, 0.506], ["O", 0.7884, 0.9748, 0.9553], ["O", 0.6884, 0.7366, 0.441], ["O", 0.9735, 0.3798, 0.7177], ["O", 0.9285, 0.9439, 0.8589], ["O", 0.3909, 0.9459, 0.7334], ["Nd", 0.763, 0.8094, 0.8433], ["O", 0.3693, 0.9407, 0.8287], ["Nd", 0.7822, 0.557, 0.4651], ["Nd", 0.152, 0.4044, 0.574], ["O", 0.7114, 0.4974, 0.5228], ["O", 0.2234, 0.9909, 0.6618], ["O", 0.2026, 0.3906, 0.647], ["O", 0.5244, 0.6944, 0.959], ["O", 0.5546, 0.8984, 0.6356], ["O", 0.7959, 0.2363, 0.6672], ["Nd", 0.8118, 0.2613, 0.7373], ["O", 0.7962, 0.8842, 0.6807], ["O", 0.7261, 0.4817, 0.6206], ["O", 0.3765, 0.3747, 0.4208], ["O", 0.0281, 0.3965, 0.512], ["O", 0.3902, 0.8822, 0.4161], ["Nd", 0.8533, 0.5824, 0.5653], ["O", 0.3746, 0.8673, 0.9825], ["O", 0.7052, 0.1022, 0.5898], ["O", 0.9106, 0.6806, 0.5032], ["O", 0.8467, 0.326, 0.8084], ["O", 0.1639, 0.8459, 0.8941], ["O", 0.124, 0.6256, 0.9839], ["Nd", 0.5948, 0.8898, 0.5686], ["Nd", 0.3741, 0.5331, 0.6493], ["Nd", 0.7288, 0.7528, 0.9414], ["O", 0.0587, 0.8592, 0.7508], ["Nd", 0.6809, 0.0524, 0.6642], ["O", 0.124, 0.1426, 0.8828], ["Nd", 0.4916, 0.5153, 0.5268], ["Nd", 0.993, 0.5151, 0.8154], ["Nd", 0.7137, 0.7065, 0.6504], ["Nd", 0.8252, 0.4123, 0.9084], ["Nd", 0.518, 0.846, 0.4767]]}, "definitions": "The barrier for holes is the channel's valence edge less the insulator's, and that for electrons is the insulator's conduction edge less the channel's. By our own rule, the glass's valence edge passes over one filled level for every 20 anions, which in oxides usually puts it 0.2 to 0.7 eV under the highest, and with nitrogen can put it further. Its conduction edge passes over up to as many empty levels that are spread over fewer than ten atoms.", "run_times": ["r²SCAN and HSE06 on the channel's crystal in our DFT code (8 atoms): 26 s on 16 vCPUs (Intel Xeon).", "melt, quench and vibrations of the glass with PET-MAD, 6 runs (95 atoms): 1,860 to 2,078 s each on 4 vCPUs (AMD EPYC).", "r²SCAN relaxation of the glass in our DFT code, 6 runs (95 atoms): 143 to 691 s each on 16 vCPUs (AMD EPYC, Intel Xeon).", "levels of the glass in our DFT code, once with HSE06 and twice with dielectric-dependent PBE0, 6 runs (95 atoms): 255 to 420 s each on 16 vCPUs (AMD EPYC, Intel Xeon).", "melt and quench of the insulator on the channel with PET-MAD, 10 runs (209 atoms): 491 to 1,402 s each on 16 vCPUs (AMD EPYC, Intel Xeon).", "r²SCAN relaxation of the stack in our DFT code, 10 runs (209 atoms): 142 to 438 s each on 16 vCPUs (AMD EPYC, Intel Xeon)."]}